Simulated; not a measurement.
{"formula": "V3S", "space_group": "P4_2/nbc", "property": "dilute substitutional solute", "of": {"solute": "Sb"}, "method": {"name": "r²SCAN supercell, relaxed in a fixed cell and corrected for its strain", "program": "dft", "known_error": "In pure non-magnetic metals, plain r²SCAN missed 22 measured heats of solution by 0.13 eV on average and up to 0.5, 32 changes of volume by 0.6 Å³ and up to 3.8, with transition metals' the worst, and 18 bindings with a vacancy by 0.07 eV and up to 0.2, and all three heats at saturation were 0.3 to 0.7 eV too high; no compound was checked."}, "notes": ["One atom of Sb took the place of one of S or V in a supercell of 96 atoms that repeats every 9.3 Å, and the atoms were relaxed in the fixed cell. Each of four unlike sites was calculated.", "An element's sites are numbered in the order in which the structure lists them."], "structure": {"origin_choice": 2, "cell": {"a": 9.277, "c": 4.624}, "sites": [["V", "8h", 0.6026, 0.25, 0], ["V", "8j", 0.0471, 0.0471, 0.25], ["V", "8j", 0.6603, 0.6603, 0.25], ["S", "8i", 0.541, 0.25, 0.5]], "relaxed_in": "r²SCAN", "starting_structure": "a calculated one from the Materials Project"}, "values": {"replaces": "S", "heat_of_solution_from_its_element_eV": 0.71, "chemical_potential_of_the_replaced_atom_for_that_heat_from_its_element_eV": -2.64, "heat_of_solution_at_saturation_eV": 1.82, "change_of_volume_Å3_per_solute_atom": 13.4}, "ground_state": {"method": "r²SCAN", "program": "dft", "energy_above_hull_meV_per_atom": 32, "magnetic_order": "none"}, "notes_on_the_results": {"notes": ["Its heat of solution on S is 0.71 eV, counted from rhombohedral Sb (space group R-3m). By these energies the host lies above a mixture of other phases, and so can't grow in equilibrium. The conditions that those would set stand in for its growth, with a chemical potential, counted from the element at 0 K, of −2.64 eV for S. The heat would be 2.38 eV on V3, 2.49 eV on V2 and 4.16 eV on V1. At saturation the heat on S is 1.82 eV, with chemical potentials, counted from the elements at 0 K, of −1.11 eV for Sb and −2.64 eV for S, in equilibrium with elemental V, solid VS from the Materials Project and solid V₃Sb from the Materials Project. The higher the heat at saturation, the less dissolves. The host lies 32 meV per atom above its competing phases of other formulas, and is taken as level with them for the chemical potentials, which is a convention: setting them by the host and some of those phases could move a heat by many times that much.", "With the Sb on S, relaxing moves the nearest atoms: 8 V by 0.17 Å outwards on average. The Sb ends 0.04 Å off the site, and as nearest neighbours has 10 V at 2.53 to 2.95 Å. By the cell's stress and the host's bulk modulus, each atom of Sb would swell the crystal by 13.4 Å³, or 108% of a mean atom's volume. For the fixed cell's strain, 0.07 eV has been taken off its energy there. For a large misfit, larger cells changed the heats by up to 0.2 eV in our three tests, and may change them by more. This state has no moments, and no run started with one on the solute.", "On V3 the Sb would change the volume by +9.1 Å³, and has 12 V at 2.51 to 2.91 Å and 2 S at 2.68 Å. On V2 it would change the volume by +9.8 Å³, and has 11 V at 2.66 to 2.99 Å and 4 S at 2.71 to 3.10 Å. On V1 it would change the volume by +14.0 Å³, and has 11 V at 2.62 to 3.10 Å and 4 S at 2.63 to 2.77 Å.", "No site between the atoms was calculated. Each cell was relaxed again after the Sb had been pushed 0.3 Å off its place, so that no symmetry could hold it. That gained no more than 0.02 eV. A lower form may still have been missed. Zero-point motion and the entropy of vibrations are left out."]}, "run_times": {"this_property": ["Choice of a supercell: 3 s on 16 vCPUs (AMD EPYC).", "r²SCAN single point (32 atoms, 450 k-points): 31 s on 16 vCPUs (AMD EPYC).", "r²SCAN single point, 10 runs: from 27 s (32 atoms, 450 k-points) to 5.8 min (96 atoms, 150 k-points) on 16 vCPUs (AMD EPYC), summing to 36 min.", "r²SCAN relaxation in a fixed cell, 12 runs (96 atoms, 18 k-points): from 97 s (5 steps) to 2.6 min (6 steps) on 16 vCPUs (AMD EPYC), summing to 25 min.", "Together these used 16 vCPU-hours.", "Its runs, timed or not, include those on the perfect crystal, but not any shared ones behind its elements' energies and its competing phases."]}}